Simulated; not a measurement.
{"formula": "LiPrGe", "space_group": "P-62m", "property": "orbital make-up of the electronic states", "method": {"name": "r²SCAN, with Löwdin's projections of the states", "program": "our DFT code", "known_error": "In our tests on 61 crystals, our DFT code and VASP agreed within 0.05 eV on a centre and 1 point on a share nine times in ten, but another choice of orbitals often changes a share by 10 to 60% of itself, and typically moves a centre by 0.1 eV, or by 0.3 for an early metal's d and 0.7 for a metal's p."}, "notes": ["Our DFT code projects the states on free atoms' orbitals, made orthogonal by Löwdin's method, and our own script averages over energy, so counts and shares are approximate.", "A shell's centre is the mean energy of the middle 80% of its filled states, over all its element's atoms, and its marks are the means around their 10% and 90% points. Its count includes its share of the bonds, so a formally empty shell has one too.", "Energies are from the Fermi level, and states are counted down to −17 eV. A shell may have gaps between its marks, so its centre is a mean and needn't be a level. Weight in a distant band can pull a mark far out, and the centre too.", "Densities of states are of both spins, and are converged to about 5%, except beside narrow peaks and in dips. Those at the Fermi level are averaged over about 0.1 eV, so beside a steep edge they take in its tail.", "The rest of the states lies in shells that aren't named, such as most elements' outer s, or in no orbital, as between the atoms. Most metals' empty p shells aren't projected on, so their neighbours' counts and shares take in part of that weight.", "The d shell of Pr is wide enough to take in part of the neighbours' states, so its weight in the filled states and at the Fermi level can be too high.", "The remaining notes are on the crystal's structure and ground state.", "Pr is calculated as trivalent, with its 4f electrons held in the core, so their moment and levels are left out. Its PAW file is pslibrary's, regenerated with an added f projector that was set by agreement with VASP."], "caution": "The crystal's structure or ground state is in some doubt; see the notes after the results.", "values": {"filled_shells": {"Pr 5d": {"electrons_per_atom": 2.1, "centre_eV": -1.7, "lower_mark_eV": -5.8, "upper_mark_eV": -0.6}, "Ge 4s": {"electrons_per_atom": 1.4, "centre_eV": -7.67, "lower_mark_eV": -8.0, "upper_mark_eV": -6.9}, "Ge 4p": {"electrons_per_atom": 3.4, "centre_eV": -1.41, "lower_mark_eV": -2.6, "upper_mark_eV": -0.5}}, "states_at_the_fermi_level_per_eV_per_atom": 0.023, "mean_states_per_eV_per_atom_in_ranges_from_the_fermi_level": {"−1.5 to 0 eV": 0.77, "−0.3 to 0 eV": 0.18, "0 to 0.3 eV": 0.031, "0 to 1.5 eV": 0.43}, "shares_at_the_fermi_level_percent": {"Ge 4p": 55, "Pr 5d": 39, "the rest": 6}, "states_at_the_fermi_level_per_eV_per_atom_of_its_element": {"Pr 5d": 0.026, "Ge 4s": 0.0, "Ge 4p": 0.037}}, "structure": {"cell": {"a": 7.377, "c": 4.382}, "sites": [["Li", "3f", 0.2325, 0, 0], ["Pr", "3g", 0.5831, 0, 0.5], ["Ge", "1b", 0, 0, 0.5], ["Ge", "2c", "1/3", "2/3", 0]], "relaxed_in": "r²SCAN", "starting_structure": "a calculated one from the Materials Project"}, "ground_state": {"method": "r²SCAN", "program": "our DFT code", "energy_above_hull_meV_per_atom": 0, "magnetic_order_without_4f_moments": "none"}, "notes_on_the_results": {"notes": ["Within 1.5 eV of the Fermi level the density of states, per eV and atom and averaged over about 0.1 eV, is highest (1.12) at −1.25 eV. It stays above half of that from −1.78 to −0.53 eV, which reaches beyond those 1.5 eV. Within 1.5 eV of the Fermi level it is lowest (0.014) at +0.05 eV.", "The remaining notes are on the crystal's structure and ground state.", "The ground state's bands, in r²SCAN, touch or overlap only slightly, and that functional can close a real gap."]}, "run_times": {"this_property": ["Our DFT code, r²SCAN single point with density of states (9 atoms, 288 k-points, 1,815-point k-mesh for the density of states): 21 s on 16 vCPUs (AMD EPYC)."]}}